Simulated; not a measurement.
{"formula": "K2AcScTe4", "space_group": "P2/m", "property": "orbital make-up of the electronic states", "method": {"name": "r²SCAN+rVV10, with Löwdin's projections of the states", "program": "our DFT code", "known_error": "In our tests on 61 crystals, our DFT code and VASP agreed within 0.05 eV on a centre and 1 point on a share nine times in ten, but another choice of orbitals often changes a share by 10 to 60% of itself, and typically moves a centre by 0.1 eV, or by 0.3 for an early metal's d and 0.7 for a metal's p."}, "notes": ["Our DFT code projects the states on free atoms' orbitals, made orthogonal by Löwdin's method, and our own script averages over energy, so counts and shares are approximate.", "A shell's centre is the mean energy of the middle 80% of its filled states, over all its element's atoms, and its marks are the means around their 10% and 90% points. Its count includes its share of the bonds, so a formally empty shell has one too.", "Energies are from the valence-band top, and states are counted down to −12 eV, or −17 for K 3p, Sc 3d, Ac 6d, Te 5s and Te 5p. A shell may have gaps between its marks, so its centre is a mean and needn't be a level. Weight in a distant band can pull a mark far out, and the centre too.", "The shares of the highest filled and the lowest empty state are means over any states that are degenerate with them. Those within 0.3 eV can differ, since a flatter band nearby can outweigh that state.", "The rest of the states lies in shells that aren't named, such as most elements' outer s, or in no orbital, as between the atoms. Most metals' empty p shells aren't projected on, so their neighbours' counts and shares take in part of that weight.", "The d shells of Sc and Ac are wide enough to take in part of the neighbours' states, so their weight in the filled states can be too high.", "The f shell of Ac is empty in the free atom, so its count is mixed in from other states, and its weight in the filled states depends much on the projection.", "These states are calculated without spin–orbit coupling, which would split Te 5p.", "The remaining notes are on the crystal's structure and ground state.", "The gap in r²SCAN+rVV10 is typically 20 to 30% too narrow, by our tests.", "With spin–orbit coupling a gap in r²SCAN+rVV10 is usually too narrow, so it needn't be nearer the real one than the gap without."], "structure": {"cell": {"a": 7.932, "b": 4.551, "c": 8.522, "beta": 107.83}, "sites": [["K", "1a", 0, 0, 0], ["K", "1e", 0.5, 0.5, 0], ["Sc", "1f", 0, 0.5, 0.5], ["Ac", "1g", 0.5, 0, 0.5], ["Te", "2m", 0.2106, 0, 0.7055], ["Te", "2n", 0.2322, 0.5, 0.2806]], "relaxed_in": "r²SCAN+rVV10", "starting_structure": "a calculated one from the Alexandria database"}, "values": {"filled_shells": {"K 3p": {"electrons_per_atom": 6.0, "centre_eV": -13.76, "lower_mark_eV": -14.1, "upper_mark_eV": -13.4}, "Sc 3d": {"electrons_per_atom": 1.6, "centre_eV": -1.68, "lower_mark_eV": null, "upper_mark_eV": -1.0}, "Ac 6d": {"electrons_per_atom": 1.9, "centre_eV": null, "lower_mark_eV": null, "upper_mark_eV": -1.0}, "Ac 5f": {"electrons_per_atom": 0.5, "centre_eV": -2.24, "lower_mark_eV": -9.8, "upper_mark_eV": -0.4}, "Te 5s": {"electrons_per_atom": 1.7, "centre_eV": -9.95, "lower_mark_eV": -10.4, "upper_mark_eV": -9.6}, "Te 5p": {"electrons_per_atom": 4.8, "centre_eV": -1.57, "lower_mark_eV": -2.7, "upper_mark_eV": -0.6}}, "shares_within_0.3_eV_of_the_valence_band_top_percent": {"Te 5p": 89, "Ac 5f": 5, "Ac 6d": 2, "Sc 3d": 1, "the rest": 2}, "shares_within_0.3_eV_of_the_conduction_band_bottom_percent": {"Sc 3d": 70, "Ac 6d": 15, "Te 5p": 6, "Ac 5f": 1, "the rest": 8}, "shares_of_the_highest_filled_state_percent": {"Te 5p": 92, "Ac 5f": 6, "Te 5s": 1, "the rest": 2}, "shares_of_the_lowest_empty_state_percent": {"Sc 3d": 66, "Ac 6d": 19, "Te 5p": 4, "the rest": 11}}, "ground_state": {"method": "r²SCAN+rVV10", "program": "our DFT code", "energy_above_hull_meV_per_atom": 48, "magnetic_order": "none"}, "notes_on_the_results": {"notes": ["Part of Ac 6d lies far down, among the s bands, which pull its lower mark down to −10.0 eV, and can pull its centre too, which comes out at −2.86 eV, so neither is given as a value.", "Part of Sc 3d lies far down, among the s bands, which pull its lower mark down to −5.5 eV, so that isn't given as a value.", "The highest energy at which K 3p holds most of the states is −13.40 eV, and the next band begins 2.70 eV above that."]}, "run_times": {"this_property": ["Our DFT code, r²SCAN+rVV10 single point with density of states (8 atoms, 72 k-points, 672-point k-mesh for the density of states): 34 s on 16 vCPUs (Intel Xeon)."]}}